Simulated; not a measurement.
{"formula": "Ba2TiGe2O8", "space_group": "P4bm", "property": "large polarons", "method": {"name": "r²SCAN, by Fröhlich's model and Feynman's solution of it, from the band masses, the Born charges and the vibrations at Γ", "program": "dft", "known_error": "In our tests on six simple semiconductors and halides, the electrons' coupling lay within 20% of the value that follows from measurements in five (listed by Devreese, arXiv:cond-mat/0004497) and was half of it in CuCl (whose measured phonon we took from memory), and holes, edges of d or f bands and compounds of Pb, Bi or Po weren't tested."}, "notes": ["Masses are in electron masses, at the polar phonons' energy from each band edge, and α is the Fröhlich coupling. The model leaves out short-range forces, which can trap a carrier whatever its α.", "Here k is in the reciprocal vectors of the cell that is given.", "The remaining notes are on the crystal's structure and ground state.", "A measured crystal that otherwise matches it is reported with a distortion to a lower symmetry, which the calculated one lacks.", "In a wide-gap oxide of Ti, V, Nb, Ta, Mo or W, the gap in r²SCAN is typically 0 to 15% below the measured edge of absorption, by our tests."], "caution": "Some of these results are doubtful; see the notes after them.", "values": {"electron_frohlich_coupling": 7.94, "electron_polaron_binding_meV": null, "electron_polaron_mass_m_e": null, "hole_frohlich_coupling": 10.3, "hole_polaron_binding_meV": null, "hole_polaron_mass_m_e": null, "mean_longitudinal_polar_phonon_meV": 34}, "structure": {"cell": {"a": 8.762, "c": 5.366}, "sites": [["Ba", "4c", 0.172, 0.672, 0], ["Ti", "2a", 0, 0, 0.4425], ["Ge", "4c", 0.3681, 0.8681, 0.4784], ["O", "2a", 0, 0, 0.7568], ["O", "2b", 0.5, 0, 0.3416], ["O", "4c", 0.3729, 0.8729, 0.7971], ["O", "8d", 0.0807, 0.1985, 0.3297]], "relaxed_in": "r²SCAN", "starting_structure": "a calculated one from the Materials Project"}, "ground_state": {"method": "r²SCAN", "program": "dft", "energy_above_hull_meV_per_atom": 9, "magnetic_order": "none"}, "notes_on_the_results": {"notes": ["ε∞ is 3.28 and ε₀ is 21.4, and 1/ε∞ − 1/ε₀, as a mean over directions, is 0.253. The longitudinal polar modes that screen most lie between 7 and 104 meV. One mean stands for them only roughly.", "Electrons, at Γ: the conductivity mass is 3.1, and α uses ⟨√m⟩² = 2.0, over 2 bands. Summed over the polar modes, α is 7.94, and with a mean phonon of 34 meV the length √(ħ/2mω) is 7.5 Å. The polaron is bound by 328 meV, and its mass is 130. With the band's anisotropy, the coupling adds to the polaron's mass, to first order, as α = 9.37 would in a round band. The bands' mixing, which is left out, would make the polaron heavier. By direction and band, the masses run from about 0.58 to 21 or more, so one mass stands for them only roughly. The polaron's binding and mass count as no value, since so strongly coupled a carrier may well trap itself and hop, which a large polaron's model doesn't describe.", "Holes, at a point near k = (0.25, 0.25, 0): the conductivity mass is 3.6, and α uses ⟨√m⟩² = 3.4. Summed over the polar modes, α is 10.26, and with a mean phonon of 34 meV the length √(ħ/2mω) is 5.8 Å. The polaron is bound by 477 meV, and its mass is 820. With the band's anisotropy, the coupling adds to the polaron's mass, to first order, as α = 13.40 would in a round band. By direction and band, the masses run from about 1.7 to 15 or more, so one mass stands for them only roughly. The polaron's binding and mass count as no value, since so strongly coupled a carrier may well trap itself and hop, which a large polaron's model doesn't describe. The conductivity mass and the polaron's mass are unsure, since they depend on how the band is interpolated and averaged between the calculated directions. At 0.59 Å⁻¹ from this edge the band is still within 0.03 eV of it, where even the heaviest fitted mass would put it 0.09 eV away. So the band is flatter along that way than the model takes it to be, or has another valley there, and these carriers' values are rough.", "Each band within 0.12 eV of an edge is calculated out to 0.4 Å⁻¹ from it, and interpolated smoothly between the calculated directions. The conductivity mass is from the carriers' mean squared speed in those bands, by Boltzmann's weights. Their kT is set to two fifths of the phonons' energy, so that a parabolic band's current would be carried at that energy.", "For the coupling and the range of masses, a band is taken as a parabola in each direction, which understates α and the polaron's mass where it flattens further out. Where it doesn't reach the phonons' energy, the parabola is fitted where it comes nearest to that, and is rough. In the coupling, a split-off band counts by its Boltzmann factor at 300 K, or is left out if it's over 0.04 eV away and flat in some direction. A polaron's mass is the conductivity mass times the factor that Feynman's whole solution gives for the ellipsoid that best fits its band.", "The stiffness against its softest strain is too small, or too uncertain, to tell whether the structure is mechanically stable."]}, "run_times": {"this_property": ["r²SCAN DFPT Γ-point phonons, permittivity and Born charges with their ground state (26 atoms, 24 k-points, further k-points of its own for the field's response): 95 s on 16 vCPUs (AMD EPYC).", "r²SCAN single point with band energies, 3 runs (26 atoms, 24 k-points): from 18 s (bands at 21 k-points) to 62 s (bands at 91 k-points) on 16 vCPUs (AMD EPYC), summing to 1.8 min.", "r²SCAN single point with band energies, 21 runs (26 atoms, 24 k-points): from 21 s (bands at 5 k-points) to 69 s (bands at 12 k-points) on 4 vCPUs, summing to 14 min.", "Together these used 1.8 vCPU-hours."]}}